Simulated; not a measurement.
{"formula": "Cs2RhOCl5", "space_group": "Cmcm", "property": "band gap and magnetic moments under pressure", "method": {"name": "r²SCAN+rVV10, from cells of slightly less and more volume with the shape and atoms relaxed, at 0 K", "program": "dft", "known_error": "In our tests of r²SCAN on nine mostly stiff crystals without moments, the gap's dE/d ln V was on average 1.0 eV from the measured one and its dE/dP 7 meV per GPa, though a soft crystal's error per GPa can be many times that, and those tests say nothing of a magnet's slopes."}, "notes": ["The remaining notes are on the crystal's structure and ground state.", "Without a U, the gap in r²SCAN+rVV10 of a compound with moments on an open d shell can be several times too narrow.", "r²SCAN+rVV10 can choose the wrong magnetic order, or give one to a crystal that really has none."], "caution": "Some of these results are doubtful; see the notes after them.", "structure": {"cell": {"a": 7.13, "b": 16.374, "c": 8.41}, "sites": [["Cs", "4c", 0, 0.0315, 0.25], ["Cs", "4c", 0, 0.7292, 0.25], ["Rh", "4c", 0, 0.3896, 0.25], ["O", "4c", 0, 0.497, 0.25], ["Cl", "4c", 0, 0.2431, 0.25], ["Cl", "16h", 0.2337, 0.3838, 0.0526]], "relaxed_in": "r²SCAN+rVV10", "starting_structure": "a calculated one from the Materials Project"}, "values": {"gap_slope_with_pressure_meV_per_GPa": -26.0, "gap_slope_with_log_volume_eV": 0.49, "least_direct_gap_slope_with_log_volume_eV": 0.46, "log_moment_slope_with_log_volume": 0.08, "hydrostatic_bulk_modulus_GPa": 18.8}, "ground_state": {"method": "r²SCAN+rVV10", "program": "dft", "energy_above_hull_meV_per_atom": 65, "band_gap_eV": 1.51, "magnetic_order": "antiferromagnetic"}, "notes_on_the_results": {"notes": ["With 2% less and more volume (steps of 0.02 in ln V), and the shape and atoms relaxed, in the same magnetic order, the pressure changes by +0.40 and −0.35 GPa, which is a bulk modulus of 18.8 GPa. Each 1% of volume changes a by 0.21%, b by 0.46% and c by 0.34%.", "The r²SCAN+rVV10 gap changes by −10 meV when squeezed and by +10 meV when stretched, so dE/d ln V is 0.49 eV and dE/dP is −26.0 meV per GPa.", "The least direct gap changes by −9 meV when squeezed and by +9 meV when stretched, so its dE/d ln V is 0.46 eV and its dE/dP is −24.6 meV per GPa.", "The integral of the spin density's size, which is 0.24 μB per atom, changes by −0.15% when squeezed and by +0.15% when stretched, so d ln m/d ln V is 0.08.", "A slope of under 1 eV in the volume is within the method's error, so even its sign is unsure.", "The remaining notes are on the crystal's structure and ground state.", "The ground state leaves out spin–orbit coupling, which is strong on Rh, and can change or remove the moments, and with them the order and any gap."]}, "run_times": {"this_property": ["r²SCAN+rVV10 relaxation in a fixed cell, 9 runs (36 atoms, 48 k-points, spin-polarised): from 52 s (2 steps) to 1.8 min (5 steps) on 16 vCPUs (AMD EPYC), summing to 11 min.", "r²SCAN+rVV10 single point with band energies, 3 runs (36 atoms, 48 k-points, bands at 38 k-points, spin-polarised): 71 to 73 s each on 16 vCPUs (AMD EPYC), summing to 3.6 min.", "Together these used 3.9 vCPU-hours."]}}